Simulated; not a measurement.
{"formula": "Sc6Ru5Zn", "space_group": "Immm", "property": "Mössbauer parameters", "of": {"nucleus": "99Ru"}, "method": {"name": "r²SCAN", "program": "dft", "known_error": "In our tests its isomer shifts missed 11 measured ones by 0.06 mm/s on average, of a range of 1.9."}, "notes": ["The parameters are for atoms at rest. Velocities are for the γ ray of 89.4 keV. The coupling is eQVzz, for the excited level's tabulated quadrupole moment Q of +231 mb (Stone, IAEA, INDC(NDS)-0833, 2021). A site's number counts its element's sites in the structure's order.", "The isomer shift is against Ru metal, from the density at the nucleus by a straight line that is fitted to the measured shifts of 11 sites. Four of those are complex ions, which we calculated in salts of our own choice. We haven't compared this nucleus's calculated couplings with measured ones.", "Where the asymmetry is near 1, the signs and Vzz's axis say little."], "values": {"sites": {"Ru1": {"isomer_shift_mm_per_s": -0.07, "quadrupole_coupling_mm_per_s": 0.63, "Vzz_1e21_V_per_m2": 8.18, "asymmetry": 0.22, "Vzz_axis": "along b"}, "Ru2": {"isomer_shift_mm_per_s": -0.12, "quadrupole_coupling_mm_per_s": 0.06, "Vzz_1e21_V_per_m2": 0.81, "asymmetry": 0.84, "Vzz_axis": "along c"}, "Ru3": {"isomer_shift_mm_per_s": -0.09, "quadrupole_coupling_mm_per_s": -0.24, "Vzz_1e21_V_per_m2": -3.12, "asymmetry": 0.76, "Vzz_axis": "along b"}}, "mean_isomer_shift_mm_per_s": -0.1}, "structure": {"cell": {"a": 4.549, "b": 6.442, "c": 13.559}, "sites": [["Sc", "4g", 0, 0.2379, 0], ["Sc", "8l", 0, 0.2564, 0.329], ["Ru", "2b", 0, 0.5, 0.5], ["Ru", "4i", 0, 0, 0.1671], ["Ru", "4j", 0.5, 0, 0.3374], ["Zn", "2c", 0.5, 0.5, 0]], "relaxed_in": "r²SCAN", "starting_structure": "a calculated one from the Alexandria database"}, "ground_state": {"method": "r²SCAN", "program": "dft", "energy_above_hull_meV_per_atom": 0, "magnetic_order": "none"}, "notes_on_the_results": {"notes": ["At Ru2, a coarser mesh of k-points changes the quadrupole coupling by 0.01 mm/s.", "By Löwdin's projections, Ru1's d orbitals hold 7.66 electrons, and dxy + dx²−y² − (dxz + dyz)/2 − dz² is −0.03, with z along the axis of Vzz; Ru2's d orbitals hold 7.61 electrons, and dxy + dx²−y² − (dxz + dyz)/2 − dz² is +0.01, with z along the axis of Vzz; Ru3's d orbitals hold 7.66 electrons, and dxy + dx²−y² − (dxz + dyz)/2 − dz² is +0.01, with z along the axis of Vzz. These counts move charge from anions to cations, so they compare only between sites with like neighbours, and to about 0.03 electron. A positive imbalance makes Vzz more positive, but uneven p orbitals, which aren't counted, often outweigh it."]}, "run_times": {"this_property": ["r²SCAN single point with electric field gradients, 2 runs (12 atoms): 13 s (480 k-points) and 16 s (960 k-points) on 16 vCPUs (AMD EPYC).", "r²SCAN single point (12 atoms, 480 k-points): 14 s on 16 vCPUs (AMD EPYC).", "Together these used 11 vCPU-minutes."]}}